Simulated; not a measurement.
{"step": "CH3CCH* → CH3CC* + H*", "face": "θ-CuAl₂(101)", "about": "Part of a network of reactions for the thermal atomic layer deposition of CuAl2 on itself. The slab was cut from the crystal at rev-vdW-DF2's lattice (a = 6.044, c = 4.870 Å), and is 6.3 Å thick, with its lowest 42% of atoms held and Al and Cu outermost. In rev-vdW-DF2 its surface energy is 20% above that of the lowest face that was tried, (001), at chemical potentials midway between those of the film's equilibria with its two neighbouring solids. In rev-vdW-DF2's tests of this slab with Cl, CO and an adatom, a finer k-mesh than the energies' moved an energy of adsorption by up to 0.03 eV (2.5%), a wider cell (where the site was the same) by 0.01 eV (1.1%), and more held layers by 0.11 eV (10.4%), where the percentages are of those energies' mean size. By rev-vdW-DF2's static energies this ending would take up more Al even at the film's Al-poor limit, so a lone fragment here binds to a face that would probably be partly covered. The film is taken to be this form of the crystal, though it may grow in another, or be amorphous.", "method": "Plane-wave PAW DFT in our DFT code. rev-vdW-DF2 made the structures and vibrations, from starts that learned potentials proposed, and r²SCAN+rVV10, optB88-vdW and RPBE are single points on those structures. optB88-vdW is close kin to rev-vdW-DF2, so their agreement shows little, and RPBE has no dispersion, so it binds large fragments too weakly. A star marks what is adsorbed. Each fragment is alone in its cell on a clean face, where a film that grows is crowded and rough. Energies are electronic, with no zero-point energy unless they say so. The slab is Al48Cu24, with its lowest 30 atoms held, in a cell of 1.41 nm² by 22.5 Å, with a dipole correction. Its k-mesh is 2×2 shifted for structures and 3×3 shifted for energies, which are extrapolated from a Gaussian smearing of 0.2 eV. Each energy had a search for lower electronic states. rev-vdW-DF2's also tested for a magnet, and the other methods have spin only where it found one. Wavenumbers are with the slab held still, so by the reduced mass the stretch of a bond to one of its atoms is too low, by up to about half where that atom is much the lighter. Reactants and products are each at their lowest found, and apart, from runs that aren't among those timed here. Free molecules and solids were relaxed in rev-vdW-DF2 too, in cells and meshes of their own, and each method has one cutoff for them and the slab. Atoms count as bonded within 1.22 times the sum of their covalent radii plus 0.1 Å, and hollows of different stacking aren't told apart.", "search": "The learned potential PET-MAD began 18 scans and 40 guesses with the bonds half made, and refined the lowest, which it also tried at 24 other places. Another learned potential climbed from 32 copies of the lowest tops. DFT tried 2 of the lowest paths, and a lower one may exist. Moves between sites and conformers are taken to be faster than the step. One calculator jumped between all these structures, which is the likely cause of any warning on its trajectory's energy.", "known_errors": ["Against 15 barriers of small molecules on Ru, Rh, Ir and NiAl, derived from measurements (three are those of functionals that match molecular beams, one of them RPBE), the mean absolute error was 0.41 eV (46% of the mean size) in rev-vdW-DF2, 0.50 (55%) in r²SCAN+rVV10, 0.35 (39%) in optB88-vdW and 0.16 (18%) in RPBE. On average rev-vdW-DF2 put the 7 from the gas 0.56 eV (77%) too low, the 5 splittings on the surface 0.29 eV (31%) too low and the 3 recombinations 0.28 eV (22%) too high. In rev-vdW-DF2, 29 differences between them of over 0.2 eV (0.87 on average) were 58% off, and 86% had the right sign. So rev-vdW-DF2 missed our pass mark (0.2 eV and 25%, with differences under 50% off and 85% right in sign). RPBE met it. Trends between faces are barely tested. No measured case had a halogen, a precursor or a large ligand, or was on Mo or a silicide.", "A random 162 steps were searched again on PET-MAD alone, about three times as hard and from another seed. In rev-vdW-DF2 its top was over 0.1 eV lower (about 14% of a typical barrier) in 24, and that much higher in 11. Only 10 of the lower ones were converged saddles that lead to the products, and those were at most 0.5 eV lower.", "As a test of the program alone, VASP made r²SCAN+rVV10 single points on the same structures for 1099 steps of smaller fragments without spin. Its barriers differed from our DFT code's by a mean 0.004 eV (0.6% of their mean size), and by at most 0.03."], "outcome": "The top is a saddle that was converged on DFT's forces, with a negative curvature along its mode. DFT relaxations from its two sides gave the structures before and after it. Those could stop at 0.05 eV/Å, so either may be a shelf and no true minimum.", "top_above_the_reactants_eV": {"rev-vdW-DF2": 1.71, "r²SCAN+rVV10": 1.72, "optB88-vdW": 1.74, "RPBE": 1.78, "range": "0.07 eV, 4% of their mean size (0.03 eV without RPBE)"}, "top_above_the_free_molecule_eV": {"rev-vdW-DF2": -0.21, "r²SCAN+rVV10": -0.41, "optB88-vdW": -0.21, "RPBE": 0.57, "range": "0.98 eV, 280% of their mean size (0.20 eV without RPBE)", "signs": "differ, but only by RPBE's"}, "reaction_energy_eV": {"rev-vdW-DF2": 0.72, "r²SCAN+rVV10": 0.6, "optB88-vdW": 0.75, "RPBE": 0.95, "range": "0.35 eV, 46% of their mean size (0.15 eV without RPBE)", "signs": "agree"}, "rates": {"about": "By transition-state theory, at kT/h over the highest in free energy of the top and the two sides, with no tunnelling, diffusion or count of equivalent paths. Where two fragments meet, a constant is per site, and is to be multiplied by both coverages. The adsorbate's atoms vibrate harmonically on a rigid slab, with imaginary modes and those under 50 cm⁻¹ raised to that, which understates the entropy of what is loosely bound.", "°C": [200, 300, 400], "forward": {"rev-vdW-DF2_zero_point_change_to_the_top_eV": -0.19, "rev-vdW-DF2_prefactor_over_the_top_at_300_°C_per_s": "1.2e+13", "log10_rate_constant_per_s": {"rev-vdW-DF2": [-3.3, -0.3, 1.7], "r²SCAN+rVV10": [-3.4, -0.4, 1.7], "optB88-vdW": [-3.6, -0.6, 1.5], "RPBE": [-4.0, -0.9, 1.2], "range": [0.7, 0.6, 0.5], "range_without_RPBE": [0.3, 0.3, 0.2]}}, "backward": {"rev-vdW-DF2_zero_point_change_to_the_top_eV": -0.05, "rev-vdW-DF2_prefactor_over_the_top_at_300_°C_per_s": "1.4e+13", "log10_rate_constant_per_s": {"rev-vdW-DF2": [3.0, 4.8, 6.1], "r²SCAN+rVV10": [1.6, 3.7, 5.1], "optB88-vdW": [3.0, 4.8, 6.1], "RPBE": [4.7, 6.2, 7.3], "range": [3.1, 2.5, 2.2], "range_without_RPBE": [1.4, 1.1, 1.0]}}, "from_the_gas": {"about": "Of an ideal gas that is trapped at every collision, and then either leaves or takes this step, on 15 sites a nm².", "collisions_per_site_and_s_at_10_Pa": [13000.0, 12000.0, 11000.0], "log10_chance_per_collision": {"rev-vdW-DF2": [-0.8, -1.3, -1.6], "r²SCAN+rVV10": [0.0, -0.1, -0.4], "optB88-vdW": [-0.8, -1.3, -1.6], "RPBE": [-9.1, -8.1, -7.4], "range": [9.1, 8.0, 7.0], "range_without_RPBE": [0.8, 1.2, 1.2]}}}, "in_rev-vdW-DF2": {"apart": {"CH3CCH*": "C to 1 Al and 1 Cu (×2)", "CH3CC*": "C to 3 Al; C to 2 Al", "H*": "H to 1 Al and 1 Cu"}, "along_the_path": {"before": {"eV_against_the_top_on_the_structures_mesh": -1.43, "parting_C1–H2_Å": 1.11, "bonded": "C to 1 Al and 1 Cu (×2)"}, "top": {"eV_against_the_top_on_the_structures_mesh": 0.0, "parting_C1–H2_Å": 1.82, "bonded": "C to 1 Al and 1 Cu (×2); H to 1 Al"}, "after": {"eV_against_the_top_on_the_structures_mesh": -0.57, "parting_C1–H2_Å": 2.81, "bonded": "C to 2 Al and 1 Cu; H to 1 Al and 1 Cu; C to 1 Al"}}, "at_the_top": {"bonds_to_the_slab_Å": {"C1–Al(s)": [1.97], "C1–Cu(s)": [2.1], "H2–Al(s)": [1.73], "C3–Al(s)": [2.1], "C3–Cu(s)": [2.17]}, "own_bonds_Å": {"C1–C3": 1.33, "C3–C4": 1.5, "C4–H5": 1.1, "C4–H6": 1.1, "C4–H7": 1.1}, "bader_charge_e": -1.77, "bader_charges_e": {"C1": -0.76, "H2": -0.52, "C3": -0.63, "C4": 0.05, "H5": 0.01, "H6": 0.03, "H7": 0.03}, "work_function_eV": {"clean": 4.6, "with_it": 4.36}, "d_band_centre_of_the_bonded_atoms_when_clean_eV": -3.3, "largest_move_of_a_slab_atom_Å": 0.48, "wavenumbers_cm-1": "691i 99 136 154 264 289 309 417 485 619 921 985 1028 1157 1344 1419 1427 1558 2929 2990 3014", "structure_Å": "C1 0.00 0.00 0.89; H2 -1.27 1.27 1.22; C3 -0.27 -1.20 1.39; C4 -0.90 -1.65 2.67; H5 -1.41 -2.61 2.57; H6 -0.12 -1.76 3.45; H7 -1.63 -0.89 3.02; Al(s) 0.82 1.02 -0.58; Cu(s) -1.39 -0.83 -0.44; Al(s) -2.34 1.83 -0.01; Al(s) 0.39 -2.60 -0.03"}}, "notes": ["No barrier was sought between the gas and its adsorbed state."], "run_times": ["a search for a fragment's poses with the learned potential PET-MAD (79 atoms): 415 s on 16 vCPUs (AMD EPYC).", "a search for a step's saddles with the learned potential PET-MAD (79 atoms): 385 s on 16 vCPUs (Intel Xeon).", "rev-vdW-DF2 search for a saddle and its ends in our DFT code, with the learned potential PET-MAD choosing the steps (79 atoms): 830 s on 16 vCPUs (Intel Xeon).", "rev-vdW-DF2 relaxation of a slab in our DFT code (72 atoms): 53 s on 16 vCPUs (Intel Xeon).", "rev-vdW-DF2 single point on a slab in our DFT code, with a search for lower electronic states, 3 runs (72 to 79 atoms): 18 to 276 s each on 16 vCPUs (AMD EPYC, Intel Xeon).", "r²SCAN+rVV10 single point on a slab in our DFT code, with a search for lower electronic states, 2 runs (72 to 79 atoms): 124 to 152 s each on 16 vCPUs (AMD EPYC, Intel Xeon).", "optB88-vdW single point on a slab in our DFT code, with a search for lower electronic states, 2 runs (72 to 79 atoms): 28 to 71 s each on 16 vCPUs (AMD EPYC, Intel Xeon).", "RPBE single point on a slab in our DFT code, with a search for lower electronic states, 2 runs (72 to 79 atoms): 21 to 81 s each on 16 vCPUs (AMD EPYC, Intel Xeon).", "searches for saddles and their ends with a learned potential, and not DFT (79 atoms): 21 s on one shared H100.", "rev-vdW-DF2 force constants of an adsorbate by finite differences in our DFT code, 2 runs (79 atoms): 223 to 275 s each on 16 vCPUs (AMD EPYC)."]}